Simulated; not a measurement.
{"step": "HfNF2* → HfF2* + N*", "face": "HfN(100)", "about": "Part of a network of reactions for the thermal atomic layer deposition of HfN on itself. The slab was cut from the crystal at rev-vdW-DF2's lattice (a = 4.529 Å), and is 6.9 Å thick, with its lowest 50% of atoms held and Hf and N outermost. In rev-vdW-DF2 it had the lowest surface energy of 6 endings with the film's own formula, of 6 low-index faces that aren't polar, each in its smallest cell. In rev-vdW-DF2's tests of this slab with Cl, CO and an adatom, a finer k-mesh than the energies' moved an energy of adsorption by up to 0.02 eV (1.1%), a wider cell (where the site was the same) by 0.01 eV (0.6%), and more held layers by 0.07 eV (3.0%), where the percentages are of those energies' mean size. Its low work function can bring the program's warning of density in the vacuum, but 7.5 Å more vacuum moved the energies of NH₃, NH₂ and Br by at most 0.001 eV (0.1% of their binding). Vibrations are taken on a rigid slab, so by the reduced mass the stretch of a bond to one of its N, other than H's, can be a quarter or more too low.", "method": "Plane-wave PAW DFT in our DFT code. rev-vdW-DF2 made the structures and vibrations, from starts that learned potentials proposed, and r²SCAN+rVV10, optB88-vdW and RPBE are single points on those structures. optB88-vdW is close kin to rev-vdW-DF2, so their agreement shows little, and RPBE has no dispersion, so it binds large fragments too weakly. A star marks what is adsorbed. Each fragment is alone in its cell on a clean face, where a film that grows is crowded and rough. Energies are electronic, with no zero-point energy unless they say so. The slab is Hf40N40, with its lowest 40 atoms held, in a cell of 1.03 nm² by 25 Å, with a dipole correction. Its k-mesh is 2×2 shifted for structures and 3×3 for energies, which are extrapolated from a Gaussian smearing of 0.2 eV. Each energy had a search for lower electronic states. rev-vdW-DF2's also tested for a magnet, and the other methods have spin only where it found one. Wavenumbers are with the slab held still, so by the reduced mass the stretch of a bond to one of its atoms is too low, by up to about half where that atom is much the lighter. Reactants and products are each at their lowest found, and apart, from runs that aren't among those timed here. Atoms count as bonded within 1.22 times the sum of their covalent radii plus 0.1 Å, and hollows of different stacking aren't told apart.", "search": "The learned potential PET-MAD began 18 scans and 40 guesses with the bonds half made, and refined the lowest, which it also tried at 24 other places. Another learned potential climbed from 32 copies of the lowest tops. DFT tried 3 of the lowest paths, and a lower one may exist. Moves between sites and conformers are taken to be faster than the step. One calculator jumped between all these structures, which is the likely cause of any warning on its trajectory's energy.", "known_errors": ["Against 15 barriers of small molecules on Ru, Rh, Ir and NiAl, derived from measurements (three are those of functionals that match molecular beams, one of them RPBE), the mean absolute error was 0.41 eV (46% of the mean size) in rev-vdW-DF2, 0.50 (55%) in r²SCAN+rVV10, 0.35 (39%) in optB88-vdW and 0.16 (18%) in RPBE. On average rev-vdW-DF2 put the 7 from the gas 0.56 eV (77%) too low, the 5 splittings on the surface 0.29 eV (31%) too low and the 3 recombinations 0.28 eV (22%) too high. In rev-vdW-DF2, 29 differences between them of over 0.2 eV (0.87 on average) were 58% off, and 86% had the right sign. So rev-vdW-DF2 missed our pass mark (0.2 eV and 25%, with differences under 50% off and 85% right in sign). RPBE met it. Trends between faces are barely tested. No measured case had a halogen, a precursor or a large ligand, or was on Mo or a silicide.", "In all 26 whole reactions that were checked against tabulated enthalpies (of metal halides, carbonyls and RuO₄), all four methods put the way from the gaseous precursor to the film too far uphill, by a mean 1.6 to 1.9 eV a molecule (47% to 57% of the mean size). Their spread doesn't show this error, and how it's shared among the steps is unknown.", "A random 162 steps were searched again on PET-MAD alone, about three times as hard and from another seed. In rev-vdW-DF2 its top was over 0.1 eV lower (about 14% of a typical barrier) in 24, and that much higher in 11. Only 10 of the lower ones were converged saddles that lead to the products, and those were at most 0.5 eV lower.", "As a test of the program alone, VASP made r²SCAN+rVV10 single points on the same structures for 1099 steps of smaller fragments without spin. Its barriers differed from our DFT code's by a mean 0.004 eV (0.6% of their mean size), and by at most 0.03."], "outcome": "The top is a saddle that was converged on DFT's forces, with a negative curvature along its mode. DFT relaxations from its two sides gave the structures before and after it. Those could stop at 0.05 eV/Å, so either may be a shelf and no true minimum.", "top_above_the_reactants_eV": {"rev-vdW-DF2": 2.9, "r²SCAN+rVV10": 2.95, "optB88-vdW": 2.82, "RPBE": 2.68, "range": "0.27 eV, 10% of their mean size (0.13 eV without RPBE)"}, "reaction_energy_eV": {"rev-vdW-DF2": 2.26, "r²SCAN+rVV10": 2.23, "optB88-vdW": 2.17, "RPBE": 2.24, "range": "0.09 eV, 4% of their mean size (0.09 eV without RPBE)", "signs": "agree"}, "rates": {"about": "By transition-state theory, at kT/h over the highest in free energy of the top and the two sides, with no tunnelling, diffusion or count of equivalent paths. Where two fragments meet, a constant is per site, and is to be multiplied by both coverages. The adsorbate's atoms vibrate harmonically on a rigid slab, with imaginary modes and those under 50 cm⁻¹ raised to that, which understates the entropy of what is loosely bound.", "°C": [200, 300, 400], "forward": {"rev-vdW-DF2_zero_point_change_to_the_top_eV": -0.03, "rev-vdW-DF2_prefactor_over_the_top_at_300_°C_per_s": "2.0e+13", "log10_rate_constant_per_s": {"rev-vdW-DF2": [-17.3, -11.9, -8.2], "r²SCAN+rVV10": [-17.9, -12.4, -8.5], "optB88-vdW": [-16.4, -11.2, -7.5], "RPBE": [-14.9, -10.0, -6.5], "range": [3.0, 2.4, 2.0], "range_without_RPBE": [1.5, 1.2, 1.0]}}, "backward": {"rev-vdW-DF2_zero_point_change_to_the_top_eV": -0.02, "rev-vdW-DF2_prefactor_over_the_top_at_300_°C_per_s": "1.1e+13", "log10_rate_constant_per_s": {"rev-vdW-DF2": [6.4, 7.6, 8.4], "r²SCAN+rVV10": [5.5, 6.8, 7.8], "optB88-vdW": [6.3, 7.5, 8.3], "RPBE": [8.5, 9.3, 9.9], "range": [3.0, 2.5, 2.1], "range_without_RPBE": [0.9, 0.8, 0.6]}}}, "in_rev-vdW-DF2": {"apart": {"HfNF2*": "Hf to 4 Hf and 1 N; F to 1 Hf (×2); N to 1 Hf", "HfF2*": "Hf to 4 Hf and 1 N; F to 1 Hf (×2)", "N*": "N to 2 Hf"}, "along_the_path": {"before": {"eV_against_the_top_on_the_structures_mesh": -0.64, "parting_Hf1–N4_Å": 2.08, "bonded": "Hf to 4 Hf and 1 N; F to 1 Hf; N to 2 Hf"}, "top": {"eV_against_the_top_on_the_structures_mesh": 0.0, "parting_Hf1–N4_Å": 2.96, "bonded": "Hf to 4 Hf and 1 N; F to 1 Hf; N to 2 Hf"}, "after": {"eV_against_the_top_on_the_structures_mesh": -0.12, "parting_Hf1–N4_Å": 3.74, "bonded": "Hf to 4 Hf and 1 N; F to 1 Hf; N to 2 Hf"}}, "at_the_top": {"bonds_to_the_slab_Å": {"Hf1–N(s)": [2.25], "Hf1–Hf(s)": [3.03, 3.08, 3.38, 3.46], "F3–Hf(s)": [2.21], "N4–Hf(s)": [2.0, 2.07]}, "own_bonds_Å": {"Hf1–F2": 1.92, "Hf1–F3": 2.05}, "bader_charge_e": -1.39, "bader_charges_e": {"Hf1": 1.49, "F2": -0.71, "F3": -0.77, "N4": -1.4}, "work_function_eV": {"clean": 2.87, "with_it": 4.44}, "d_band_centre_of_the_bonded_atoms_when_clean_eV": 1.44, "largest_move_of_a_slab_atom_Å": 0.59, "wavenumbers_cm-1": "18 57 81 105 126 142 273 304 385 422 599 611", "structure_Å": "Hf1 0.00 0.00 2.21; F2 -0.53 -0.24 4.03; F3 1.94 -0.65 2.16; N4 -2.82 0.68 1.61; Hf(s) 1.31 2.29 -0.03; Hf(s) 2.43 -0.82 0.01; Hf(s) -1.72 1.28 0.06; Hf(s) -0.70 -1.94 -0.08; N(s) 0.32 0.17 -0.01; Hf(s) -4.40 0.25 0.34"}}, "doubts": ["Some of these results are doubtful; see the notes after them."], "notes_on_the_results": {"doubts": ["On a rigid slab the saddle has no imaginary mode, so its lowest one is left out of the rates."]}, "run_times": ["a search for a fragment's poses with the learned potential PET-MAD (84 atoms): 269 s on 16 vCPUs (AMD EPYC).", "a search for a step's saddles with the learned potential PET-MAD (84 atoms): 778 s on 16 vCPUs (Intel Xeon).", "rev-vdW-DF2 search for a saddle and its ends in our DFT code, with the learned potential PET-MAD choosing the steps, 2 runs (84 atoms): 455 to 1,183 s each on 16 vCPUs (AMD EPYC, Intel Xeon).", "rev-vdW-DF2 relaxation of a slab in our DFT code (80 atoms): 41 s on 16 vCPUs (AMD EPYC).", "rev-vdW-DF2 single point on a slab in our DFT code, with a search for lower electronic states, 3 runs (80 to 84 atoms): 50 to 872 s each on 16 vCPUs (AMD EPYC, Intel Xeon).", "r²SCAN+rVV10 single point on a slab in our DFT code, with a search for lower electronic states, 2 runs (80 to 84 atoms): 185 to 203 s each on 16 vCPUs (AMD EPYC).", "optB88-vdW single point on a slab in our DFT code, with a search for lower electronic states, 2 runs (80 to 84 atoms): 68 to 134 s each on 16 vCPUs (AMD EPYC, Intel Xeon).", "RPBE single point on a slab in our DFT code, with a search for lower electronic states, 2 runs (80 to 84 atoms): 60 to 66 s each on 16 vCPUs (AMD EPYC).", "searches for saddles and their ends with a learned potential, and not DFT (84 atoms): 14 s on one shared H100.", "rev-vdW-DF2 force constants of an adsorbate by finite differences in our DFT code (84 atoms): 430 s on 16 vCPUs (AMD EPYC)."]}